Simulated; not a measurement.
{"formula": "ZnScRhO4", "space_group": "Imma", "property": "Bader charges", "method": {"name": "r²SCAN, with Bader's analysis of the density", "program": "our DFT code", "known_error": "In our tests on over 100 crystals, our DFT code's and VASP's mean charges of an element differed by 0.01 e in the median, and by about 0.3 e at most, in perchlorates, where our DFT code's match a calculation with all the electrons."}, "notes": ["Sites are numbered by element in the order of the structure's list, and are given only where an element's atoms differ by 0.05 e or more.", "A Bader charge is not an oxidation state: in a salt it's usually smaller, and in an alloy it also counts how the atoms share the space.", "Our own script averages the atoms' charges, and gives any maximum of the density on a bond between two like atoms of a non-metal or metalloid to those atoms.", "The remaining notes are on the crystal's structure and ground state.", "The gap of an oxide of Zn, Cd, In or tetravalent Sn in r²SCAN is often half the real one."], "structure": {"cell": {"a": 6.128, "b": 6.156, "c": 8.406}, "sites": [["Zn", "4e", 0, 0.25, 0.6168], ["Sc", "4a", 0, 0, 0], ["Rh", "4c", 0.25, 0.25, 0.25], ["O", "8h", 0, 0.0238, 0.2514], ["O", "8i", 0.2301, 0.25, 0.0042]], "relaxed_in": "r²SCAN", "starting_structure": "a calculated one from the Alexandria database"}, "values": {"mean_charges_e": {"Zn": 1.35, "Sc": 2.08, "Rh": 1.31, "O": -1.18}, "charges_of_unlike_sites_e": {"O1": -1.13, "O2": -1.24}, "mean_basin_volumes_Å3": {"Zn": 11.0, "Sc": 8.1, "Rh": 11.9, "O": 12.1}}, "ground_state": {"method": "r²SCAN", "program": "our DFT code", "energy_above_hull_meV_per_atom": 5, "magnetic_order": "none"}, "run_times": {"this_property": ["Our DFT code, r²SCAN single point with Bader charges (14 atoms, 6×6×6 k-mesh): 18 s on 4 vCPUs (AMD EPYC)."]}}